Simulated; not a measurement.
{"formula": "InSnSe", "space_group": "P-3m1", "property": "relaxed structure and formation energy", "method": {"name": "r²SCAN+rVV10", "program": "dft", "known_error": "On layered crystals in our tests, it missed measured formation enthalpies by 0.08 eV per atom and volumes by 1.9% on average. Its competing phases and elements may have used one too. Put on one zero, their energies agreed within 0.13 meV per atom in nine of ten, but about one magnetic run in fifty ended in another state."}, "notes": ["A learned potential took the relaxation's first steps, and DFT finished it. No distortion of lower symmetry was looked for, except any that an order of spins or orbitals brings, so the crystal may be unstable against one.", "The values with spin–orbit coupling rest on a further run, with no atom moved. All the others leave it out.", "The hull is built from a list of measured and predicted phases of these elements, in the same method. Most of those were relaxed by a learned potential and then loosely by DFT, which in a few left the potential's cell as it was.", "The states at the Fermi level are averaged over about 0.1 eV.", "The formation energy is relative to fcc In, grey Sn and trigonal Se.", "Our list of phases has no other structure of this formula, so none was compared."], "structure": {"cell": {"a": 4.276, "c": 11.943}, "sites": [["In", "2d", "1/3", "2/3", 0.2177], ["Sn", "2d", "1/3", "2/3", 0.4517], ["Se", "2d", "1/3", "2/3", 0.8747]], "relaxed_in": "r²SCAN+rVV10", "before_relaxation": {"source": "a calculated one from the Alexandria database", "space_group": "P-3m1", "cell": {"a": 4.34, "c": 12.366}, "sites": [["In", "2d", "1/3", "2/3", 0.2221], ["Sn", "2d", "1/3", "2/3", 0.4522], ["Se", "2d", "1/3", "2/3", 0.8676]]}}, "values": {"formation_energy_eV_per_atom": -0.363, "energy_above_hull_meV_per_atom": 86, "cohesive_energy_eV_per_atom": 3.3, "band_gap_eV": 0.0, "states_at_fermi_level_per_eV_per_atom": 0.07, "unenhanced_sommerfeld_coefficient_mJ_per_K2_per_mol_of_atoms": 0.16, "density_g_per_cm3": 5.49, "volume_Å3_per_atom": 31.52, "magnetic_order": "none", "formation_energy_with_spin_orbit_eV_per_atom": -0.363, "band_gap_with_spin_orbit_eV": 0.0, "states_at_fermi_level_with_spin_orbit_per_eV_per_atom": 0.06, "dimensions_of_bonding": 2, "is_polar": false, "nearest_neighbours_Å": {"In–Se": 2.7, "Sn–Sn": 2.73}, "neighbours": {"In": "3 Se at 2.70 Å and 1 Sn at 2.79 Å [InSe₃, with angles of 104°]", "Sn": "3 Sn at 2.73 Å and 1 In at 2.79 Å", "Se": "3 In at 2.70 Å [SeIn₃ trigonal pyramid]"}, "lowest_mixture_of_other_formulas": [{"formula": "In4SnSe4", "space_group": "Pa-3", "share_of_atoms": 0.75, "formation_energy_eV_per_atom": -0.598, "structure_is_from": "the Materials Project"}, {"formula": "Sn", "share_of_atoms": 0.25}], "energy_above_that_mixture_meV_per_atom": 86}, "notes_on_the_results": {"notes": ["Through its 3 Se, In shares corners with 6 In (In–Se–In 104°). That count leaves out Sn.", "The strongest bonds, judged by their lengths, form layers, and the shortest contact between those is Se–Se at 3.88 Å.", "No moments survive from a start with parallel spins.", "It has no gap, as the valence and conduction bands overlap, by at least 0.21 eV.", "With spin–orbit coupling it has no gap, as the valence and conduction bands overlap by at least 0.36 eV. Without it there is none, as they overlap by at least 0.21 eV. The two overlaps come from different k-points, so a change in them needn't all be the coupling's."]}, "run_times": {"relaxation_and_ground_state": ["The learned potential PET-MAD, first guess at the structure, which DFT may not use (6 atoms): 16 s on 4 vCPUs (AMD EPYC).", "r²SCAN+rVV10 single point, 3 runs (6 atoms): from 11 s (54 k-points, spin-polarised) to 15 s (192 k-points, light settings) on 4 vCPUs (AMD EPYC), summing to 38 s.", "r²SCAN+rVV10 relaxation, 2 runs (6 atoms): 11 s (225 k-points, 7 steps) and 16 s (576 k-points, 6 steps) on 16 vCPUs (AMD EPYC).", "r²SCAN+rVV10 single point with band energies, 2 runs (6 atoms, 243 k-points): 7 s (bands at 139 k-points) and 13 s (bands at 450 k-points) on 16 vCPUs (AMD EPYC).", "r²SCAN+rVV10 single point with band energies, 2 runs (6 atoms, 243 k-points, bands at 15 k-points): 11 to 13 s each on 4 vCPUs (AMD EPYC).", "r²SCAN+rVV10 single point with density of states (6 atoms, 144 k-points, 1,152-point k-mesh for the density of states): 6 s on 16 vCPUs (AMD EPYC).", "r²SCAN+rVV10+SOC single point with density of states (6 atoms, 144 k-points, 1,152-point k-mesh for the density of states): 17 s on 16 vCPUs (AMD EPYC).", "r²SCAN+rVV10+SOC single point with band energies (6 atoms, 144 k-points, bands at 12 k-points): 9 s on 16 vCPUs (AMD EPYC).", "Together these used 26 vCPU-minutes."]}}